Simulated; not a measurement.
{"property": "migration barrier, by several methods", "host": "YF3", "host_structure": "orthorhombic", "defect": "interstitial Fe", "charge": 3, "unpaired_electrons": 5, "definition": "The highest point of the lowest path that was found on which the guest can travel without end in at least one direction, counted from the defect's lowest form (a form is a relaxed local minimum), at a fixed charge and spin. As for diffusion in equilibrium, the path needn't pass through that form, though a guest that starts there has to get out of it first. The guest may take a host atom's site while that atom stays beside it (within 3.3 Å for the lowest form, unless the path has a lower one, and about 4.6 Å on the way, or 0.3 Å more in the larger cell). It leaves out the energy to form the defect, and any trapping at others. That path is r²SCAN's, for travel along [0 1 0]. A rough first look in r²SCAN tried the charges +3, +2, +1 and 0. This one was taken as the lowest of those over part of the gap. It needn't be the stable one at a given Fermi level.", "in_every_method": "The structures are r²SCAN's, in fixed supercells on the host's r²SCAN lattice, and the other methods' values are at those. A method shares the doubts of those that it builds on. There is no zero-point, thermal or spin–orbit term, and the two functionals have no added dispersion term. The number of unpaired electrons is held. A charged cell has a uniform background, and no correction, which would nearly cancel in a barrier.", "check_against_measurements": "Only the two functionals were set against measurements of anything like this defect. The search can miss a lower form or path, which no later method would mend, and a measured barrier can include trapping or be along a harder direction.", "methods": [{"method": "r²SCAN", "program": "dft", "how": "Plane-wave PAW DFT, on the host's r²SCAN lattice, with the supercell fixed and all atoms free. Forms were relaxed from many starts and joined by climbing-image elastic bands, in r²SCAN at 420 eV, in 64 sites with one mean-value k-point. The search then went on from its low forms and hops in 256 sites with the Γ point. In all it took 113 relaxations and 77 bands in r²SCAN. r²SCAN's barrier is from single points on the deciding structures, at 520 eV with one mean-value k-point. Those runs were made earlier, and aren't among the times below.", "known_error": "It missed 10 loosely measured barriers of interstitials, most in nitrides, by 0.43 eV on average (at worst 1.15 too low).", "barrier_eV": 1.73}, {"method": "HSE06", "program": "dft", "how": "r²SCAN's value, plus the change from r²SCAN to HSE06 in self-consistent single points, in 64 sites at 520 eV with one mean-value k-point.", "known_error": "With its own structures it did about as well as r²SCAN on those.", "barrier_eV": 1.78}, {"method": "RPA+ on r²SCAN's orbitals", "program": "dft", "how": "r²SCAN's value, plus the change from r²SCAN to exact exchange with random-phase correlation and a local short-range correction, evaluated once on r²SCAN's orbitals. That is for the whole cell of 64 sites at 500 eV, without the cores' correlation, at the one k-point (½, ½, 0).", "known_error": "It wasn't checked on this sort of defect, and was no nearer than r²SCAN to other guests' measured barriers. Another k-point moved its change by up to 0.24 eV in a test with a small gap, and by 0.03 or less in four others.", "barrier_eV": 1.87, "each_run_with_its_scf": ["11.6 minutes on 32 vCPUs, with 17 GiB", "18.8 minutes on 32 vCPUs, with 18 GiB"]}, {"method": "RPA+ on HSE06's orbitals", "program": "dft", "how": "HSE06's value, plus the change from HSE06 to exact exchange with random-phase correlation and a local short-range correction, evaluated once on HSE06's orbitals. That is for the whole cell of 64 sites at 500 eV, without the cores' correlation, at the one k-point (½, ½, 0).", "known_error": "It wasn't checked on this sort of defect, and was no nearer than r²SCAN to other guests' measured barriers. Other k-points moved its change by up to 0.05 eV in five hops in Si and Ge.", "barrier_eV": 1.9, "each_run_with_its_scf": ["18.4 minutes on 32 vCPUs, with 24 GiB", "15.7 minutes on 32 vCPUs, with 24 GiB"]}, {"method": "CCSD(T) embedded in RPA+", "program": "dft", "how": "The value in RPA+ on HSE06's orbitals, plus the change when coupled cluster with singles, doubles and perturbative triples replaces it for a region around the defect, in the same cell and at the same k-point. It keeps about 8 to 11 virtual natural orbitals for each occupied one, with an MP2 correction for more. The rest of the crystal stays in RPA+.", "known_error": "It wasn't checked on this sort of defect, and was no nearer than r²SCAN to other guests' measured barriers. A larger region or more virtual orbitals moved it by up to 0.03 eV in five simple closed-shell hops.", "why_null": "It wasn't run, since a region of whole shells, with all the nearest neighbours of the atoms that change, would have over about 33 occupied orbitals, the limit that was set for these machines' memory.", "barrier_eV": null}], "structures": {"about": "r²SCAN's places in the smaller cell, in Å, of the atoms near the change, at the minimum and then at the saddle, where like atoms are paired by nearness. The saddle needn't lie beside the minimum, so the arrows needn't show a single hop, and an atom's periodic image may be nearer to the guest than the place that is shown.", "unit_cell_ang": [[6.374, 0.0, 0.0], [0.0, 6.862, 0.0], [0.0, 0.0, 4.377]], "supercell_ang": [[6.374, 6.862, 0.0], [-6.374, 6.862, 0.0], [-6.374, 0.0, 8.754]], "atoms": ["Fe 0.00 0.00 0.00 → -1.27 1.48 -0.47", "F 0.25 1.78 -0.54 → 0.47 1.76 -0.85", "F -1.81 0.40 0.56 → -2.07 0.37 0.77", "F -0.25 -1.78 0.54 → -0.16 -1.72 0.32", "F -2.92 1.69 -1.79 → -2.78 1.70 -1.58", "F -2.14 2.94 0.60 → -1.94 2.83 0.66", "F 0.91 0.47 1.61 → 0.74 0.52 1.54", "F -0.91 -0.47 -1.62 → -1.05 -0.14 -1.53", "F 1.81 -0.40 -0.56 → 2.10 -0.42 -0.53", "F -1.06 3.85 -1.64 → -1.03 3.60 -1.60", "Y -0.82 1.86 -2.67 → -0.60 1.88 -3.09", "F -1.00 -0.43 2.77 → -1.03 -0.49 2.81", "F 1.00 0.43 -2.77 → 1.07 0.41 -2.87", "Y -4.04 1.76 0.21 → -4.20 1.72 0.37", "Y -1.05 1.88 2.40 → -0.96 1.75 2.57", "Y -2.44 -1.86 -0.39 → -2.38 -1.84 -0.27", "Y 2.44 1.86 0.39 → 2.35 1.70 0.37", "Y 1.05 -1.88 -2.40 → 0.89 -1.73 -1.94"]}, "run_times": ["r²SCAN single point, in the DFT code, 2 runs (65 atoms): 13 s each on 16 vCPUs (AMD EPYC).", "HSE06 single point, in the DFT code, 2 runs (65 atoms): 54 to 58 s each on 16 vCPUs (AMD EPYC).", "RPA+ single point on r²SCAN's orbitals, in the DFT code, 2 runs (65 atoms): 700 to 1,127 s each on 32 vCPUs (AMD EPYC).", "RPA+ single point on HSE06's orbitals, in the DFT code, 2 runs (65 atoms): 942 to 1,105 s each on 32 vCPUs (AMD EPYC)."]}